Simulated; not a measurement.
{"formula": "CaHg2", "space_group": "P6/mmm", "property": "surface energy and work function", "of": {"face": "(0 0 0 1)", "termination": "half a plane of Hg, with Ca at 1.79 Å beneath it as cut"}, "method": {"name": "r²SCAN on a slab", "program": "dft", "known_error": "In our r²SCAN tests, work functions were 0.2 eV too low on average and up to 0.7 (37 faces of 16 crystals), and five elements' mean surface energies within 21% of measurement; compounds' are untested."}, "notes": ["The surface stress is rough: in our test on one face of a metal, it went from 0.8 to 1.9 N/m with the mesh and the thickness.", "The cut leaves half of one plane on each side, and a face that ends in a whole plane can have very different values.", "The cut breaks 28.4 Ca–Hg (3.37 Å), 4.7 Ca–Ca (3.58 Å) and 4.7 Hg–Hg (2.85 Å) bonds per nm², for the two new faces together.", "The slab is bare and stoichiometric. A learned potential (PET-OMat) chose its cut and starting positions, from which r²SCAN relaxed it. A reconstruction may have been missed, and no other thickness was tried.", "The values leave out spin–orbit coupling."], "values": {"surface_energy_J_per_m2": 0.69, "work_function_eV": 3.66, "tensile_surface_stress_averaged_over_directions_N_per_m": 0.4, "outer_atoms_move_out_from_slab_middle_A": {"Hg": -0.3}}, "structure": {"cell": {"a": 4.94, "c": 3.576}, "sites": [["Ca", "1a", 0, 0, 0], ["Hg", "2d", "1/3", "2/3", 0.5]], "relaxed_in": "r²SCAN", "starting_structure": "a calculated one from the Materials Project", "slab": {"atoms": 24, "thickness_A": 14.3, "surface_cell": {"a": 4.94, "b": 8.56, "gamma": 90.0}}}, "ground_state": {"method": "r²SCAN", "program": "dft", "energy_above_hull_meV_per_atom": 0, "magnetic_order": "none"}, "notes_on_the_results": {"notes": ["Another cut of this face gives 0.67 J/m², as the mean of its two sides."]}, "run_times": {"this_property": ["The learned potential PET-OMat, first guess at the structure, which DFT may not use (3 atoms): 9 s on 4 vCPUs (AMD EPYC).", "The learned potential PET-OMat, screening and relaxations of candidate slabs, 3 runs (at most 112 atoms): from 23 s (1 face) to 2.9 min (12 faces) on 16 vCPUs (AMD EPYC), summing to 3.9 min.", "r²SCAN relaxation in a fixed cell, 4 runs (cell with vacuum, 4 steps): from 13 s (12 atoms, 88 k-points) to 35 s (24 atoms, 40 k-points) on 16 vCPUs (AMD EPYC), summing to 94 s.", "r²SCAN single point, 4 runs: from 10 s (6 atoms, 1,463 k-points) to 27 s (24 atoms, 77 k-points, cell with vacuum) on 16 vCPUs (AMD EPYC), summing to 79 s.", "r²SCAN single point, 4 runs: from 10 s (3 atoms, 2,299 k-points) to 31 s (3 atoms, 2,816 k-points) on 4 vCPUs (AMD EPYC), summing to 1.7 min.", "Together these used 1.9 vCPU-hours.", "These runs were for 4 cuts of its faces together."]}}